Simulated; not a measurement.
{"film": "amorphous TiO₂", "guest": "Pd", "charge": "+2", "method": "Plane-wave PAW DFT in our DFT code, at Γ, in fixed periodic cells with one added atom of the guest. Many starts were proposed by a learned potential, and r²SCAN found every structure here, with a cutoff of 330 eV, coarse grids and a held total spin. Energies are single points at those structures, with a free spin and the program's search for lower electronic states, in r²SCAN, r²SCAN+rVV10 and PBEsol at 570 eV, and in HSE06 and DD-PBE0 at 510 eV. (The cutoffs are smooth, and the program's warnings quote their upper ends, 10% higher.) Another method may prefer another site, spin or path than r²SCAN's. DD-PBE0 is PBE0 with 1/ε∞ of exact exchange, here 0.18. A full shell with a wide gap was tested for a magnetic state only in r²SCAN. There is no spin–orbit coupling, and no thermal or zero-point term. A cell's highest filled and lowest empty Kohn–Sham levels are given where they lie at the guest, shifted for its images, which can put them outside the gap.", "cells": "The film is modelled by 6 periodic cells, with no surface, which were chosen from 8 for a low energy and a wide gap. First the learned potential PET-MAD-S 1.6 quenched them from the melt at a median rate of about 50 K/ps, with springs to keep hot anions from pairing. r²SCAN, in an earlier build of our DFT code, then aged each by keeping whichever of over 100 local disturbances lowered it, and r²SCAN+rVV10 relaxed it to zero stress. This record uses 3 of them.", "check_against_measurements": "This film and charge haven't been checked. In the method's main check, which it missed, singly charged ions' barriers in SiO₂ and As₂Se₃ were about a quarter too low. Six looser comparisons were from 56% too low to 31% too high, and four disputed or doubtful measurements were missed by factors of 2 to 9.", "known_errors": "Cells' barriers scatter by a median 21% of their mean. A missed chain leaves a barrier too high, and a missed site too low. Searched twice as hard from another seed, 11 barriers under 2.8 eV moved by a mean of 7% (37% at worst). Higher ones are usually too high: 11 moved by a mean of 12% (39% at worst), mostly downwards. The RPA, at r²SCAN's structures, differed from 113 full shells' barriers by a mean of 4%, and VASP's r²SCAN from 14 barriers by 1%. In cells four times as large, 9 barriers at charge +1 moved by a mean of 1.4%, and 3 other saddles weren't found again. Real films have rarer and deeper traps, and other defects, than a few small cells do.", "film_alone": {"atoms_in_a_cell": {"O": 72, "Ti": 36}, "density_g_per_cm3": 3.83, "r²SCAN_permittivity_at_Γ_as_a_median_of_three_cells": {"static": 33.0, "optical": 5.44}, "gap_at_Γ_eV": {"r²SCAN": 3.01, "r²SCAN+rVV10": 3.01, "PBEsol": 2.63, "HSE06": 4.2, "DD-PBE0": 4.3}}, "definitions": "A cell's barrier is the highest top on the lowest chain of hops found that takes the guest from its lowest site to a site at least 10 Å away, and counts from the lowest site. The search, in r²SCAN, pulled the guest from the low sites in many directions, ran elastic bands between some of them, converged the saddles that mattered, and relaxed to both sides of each. The other methods were run only at the first site and r²SCAN's one or two highest tops, so they can miss their own highest. It's that atom's own barrier, with no field and no other defect. The charge is the whole cell's, and the barrier has no correction for its images. The film's strain energy is that of its atoms as they stand, with the guest taken away, over the untouched film. Its lasting change compares the last site with the first, each emptied and relaxed. Two of the film's atoms count as bonded up to 0.33 Å over their covalent radii's sum, unless both are Si, Ge, B or P and they share two or more N, O or C neighbours. A bond is listed as broken or made only if their distance also changes by over 0.5 Å, and a metal's contacts with metals, Si or Ge aren't listed.", "this_charge's_mean_energy_over_the_stablest_at_mid-gap_eV": {"r²SCAN": 0.0, "HSE06": 0.0}, "mean_barrier_eV": {"r²SCAN": 2.36, "r²SCAN+rVV10": 2.36, "PBEsol": 2.1, "HSE06": 2.45, "DD-PBE0": 2.39}, "methods_spread_percent_of_r²SCAN's": 15, "methods_agree_on_the_cells'_order": true, "rates": {"about": "log₁₀ of the rate a second of such a move, from each method's mean barrier, with an assumed prefactor of 10¹³ a second, no field, and the film and the charge unchanged. An error of 0.2 eV is 1.5 powers of ten at 400 °C.", "100 °C": {"r²SCAN": -18.9, "r²SCAN+rVV10": -18.9, "PBEsol": -15.4, "HSE06": -20.1, "DD-PBE0": -19.3, "r²SCAN's_slowest_and_fastest_cells": [-21.7, -15.0]}, "400 °C": {"r²SCAN": -4.7, "r²SCAN+rVV10": -4.7, "PBEsol": -2.7, "HSE06": -5.3, "DD-PBE0": -4.9, "r²SCAN's_slowest_and_fastest_cells": [-6.2, -2.5]}}, "by_cell": {"cell 1": {"search": "8 paths that a learned potential proposed, 290 pulls and 23 bands met 155 sites and 45 converged saddles, in 11,451 force calls, of which the last 3,920 gained little or nothing.", "barrier_eV": {"r²SCAN": 2.57, "r²SCAN+rVV10": 2.58, "PBEsol": 2.32, "HSE06": 2.54, "DD-PBE0": 2.51}, "r²SCAN": {"lowest_site": {"film's_bonds_changed": "none", "neighbours_Å": "O 1.95, O 1.97, O 1.97, O 2.00", "guest's_Bader_charge_e": 0.91, "cell's_moment_μB": 0, "highest_filled_level": {"over_the_film's_valence_edge_eV": 0.12, "share_on_the_guest": 0.47}, "film's_strain_energy_eV": 1.71, "atoms_within_3.6_Å_of_the_guest_xyz": "O 1.09 -0.84 -1.37; O -0.22 -1.92 0.39; O -1.34 0.57 1.34; O 0.14 1.91 -0.56; Ti -1.90 -1.28 1.44; Ti -1.34 1.90 -1.67; O 2.77 1.20 -0.33; Ti 2.93 -0.51 -0.78; Ti 0.14 -2.67 -1.61; O -0.67 0.42 -3.06; Ti 1.18 -2.46 1.66; Ti -1.37 2.45 1.55; O -1.68 -1.79 -2.10; O 2.70 -1.85 0.54; O 0.47 2.56 2.14; O -3.17 -1.17 0.18; O -2.77 0.72 -1.85; Ti 1.92 2.61 -1.12; O -0.21 -1.87 2.92; O -2.24 2.68 -0.20; Ti 1.14 -0.14 -3.35"}, "highest_top": {"distance_from_the_lowest_site_Å": 6.6, "film's_bonds_changed_since_then": {"broken": {"Ti–O": 7}, "made": {"Ti–O": 6}}, "neighbours_Å": "O 1.98, O 1.98, O 2.05, O 2.19, O 2.60", "guest's_Bader_charge_e": 0.96, "cell's_moment_μB": 0, "highest_filled_level": {"over_the_film's_valence_edge_eV": 0.75, "share_on_the_guest": 0.6}, "lowest_empty_level": {"over_the_film's_valence_edge_eV": 2.37, "share_on_the_guest": 0.41}, "film's_strain_energy_eV": 4.06, "atoms_within_3.6_Å_of_the_guest_xyz": "O -1.62 0.79 0.82; O 1.59 -1.15 -0.27; O -1.04 -1.73 0.33; O 0.44 1.38 -1.64; O 1.87 1.36 1.19; Ti 0.51 -2.65 -0.01; Ti 1.97 1.89 -0.57; Ti -2.25 -0.89 1.58; O -0.93 -1.15 2.85; O 0.74 3.31 -0.11; O -2.27 2.36 -1.04; O 2.90 0.78 -1.67; Ti -0.75 3.02 -1.56; O 1.02 -0.80 -3.31; O 1.44 -2.77 1.73"}, "hops": [{"top_eV": 1.48, "neighbours_at_the_top_Å": "O 1.90, O 2.21, O 2.32, O 2.47, O 2.60, Ti 3.18", "next_site_eV": 0.09, "neighbours_there_Å": "O 1.96, O 2.02, O 2.11, O 2.15", "guest_moves_Å": 3.2, "film's_largest_move_Å": 0.4, "lesser_sites_passed": 1}, {"top_eV": 1.13, "neighbours_at_the_top_Å": "O 1.97, O 1.98, O 2.10", "next_site_eV": 0.18, "neighbours_there_Å": "O 1.99, O 1.99, O 2.07, O 2.10", "guest_moves_Å": 2.7, "film's_largest_move_Å": 0.4, "lesser_sites_passed": 4}, {"top_eV": 1.04, "neighbours_at_the_top_Å": "O 1.98, O 1.99, O 2.29, O 2.30, O 2.46", "next_site_eV": 0.22, "neighbours_there_Å": "O 1.99, O 1.99, O 2.07, O 2.10", "guest_moves_Å": 0.0, "film's_largest_move_Å": 0.3, "lesser_sites_passed": 1}, {"top_eV": 2.57, "neighbours_at_the_top_Å": "O 1.98, O 1.98, O 2.05, O 2.19, O 2.60", "next_site_eV": 1.09, "neighbours_there_Å": "O 2.00, O 2.03, O 2.04, O 2.21, O 2.62, O 2.63", "guest_moves_Å": 4.2, "film's_largest_move_Å": 0.5, "lesser_sites_passed": 5}, {"top_eV": 1.87, "top_is": "the highest point of a pull or a band, as no saddle converged", "neighbours_at_the_top_Å": "O 1.96, O 1.98, O 2.11, O 2.30, O 2.41", "next_site_eV": 0.36, "neighbours_there_Å": "O 1.95, O 2.02, O 2.02, O 2.06", "guest_moves_Å": 1.1, "film's_largest_move_Å": 0.7}, {"top_eV": 1.4, "neighbours_at_the_top_Å": "O 1.97, O 1.97, O 1.99, O 2.28, O 2.29", "next_site_eV": 1.23, "neighbours_there_Å": "O 1.95, O 1.97, O 2.01, O 2.03, O 2.62", "guest_moves_Å": 1.8, "film's_largest_move_Å": 1.4, "lesser_sites_passed": 1}], "film's_bonds_changed_at_the_end": {"broken": {"Ti–O": 3}, "made": {"Ti–O": 4}}, "lasting_change_in_the_film_eV": 0.0}}, "cell 2": {"search": "5 paths that a learned potential proposed, 547 pulls and 22 bands met 223 sites and 62 converged saddles, in 17,482 force calls, of which the last 4,056 gained little or nothing.", "barrier_eV": {"r²SCAN": 2.45, "r²SCAN+rVV10": 2.45, "PBEsol": 2.06, "HSE06": 2.57, "DD-PBE0": 2.5}, "r²SCAN": {"lowest_site": {"film's_bonds_changed": {"broken": {"Ti–O": 2}, "made": {"Ti–O": 1}}, "neighbours_Å": "O 1.97, O 2.02, O 2.10, O 2.14, O 2.65", "guest's_Bader_charge_e": 1.04, "cell's_moment_μB": 0, "highest_filled_level": {"over_the_film's_valence_edge_eV": 0.96, "share_on_the_guest": 0.69}, "lowest_empty_level": {"over_the_film's_valence_edge_eV": 2.51, "share_on_the_guest": 0.36}, "film's_strain_energy_eV": 1.75, "atoms_within_3.6_Å_of_the_guest_xyz": "O -0.39 -0.74 -1.78; O 0.31 0.73 1.85; O 0.98 -1.84 0.27; O -0.25 2.09 -0.40; O -1.94 -0.93 1.54; O 2.65 0.14 0.52; O 1.38 1.14 -2.20; Ti -0.29 2.63 1.32; Ti 2.75 -1.43 -0.50; Ti 0.95 -0.46 -3.09; O -1.44 -2.87 -0.60; Ti -0.39 2.20 -2.39; O -2.05 1.33 -2.18; Ti 2.16 0.42 2.43; O -2.05 1.87 1.78; Ti -1.81 0.27 2.87; Ti 0.24 -3.49 0.29; Ti -1.52 -2.22 -2.35"}, "highest_top": {"distance_from_the_lowest_site_Å": 6.1, "film's_bonds_changed_since_then": {"broken": {"Ti–O": 2}, "made": {"Ti–O": 2}}, "neighbours_Å": "O 1.91, O 2.03, O 2.10, Ti 2.51, O 2.51, O 2.52, O 2.54", "guest's_Bader_charge_e": 0.87, "cell's_moment_μB": 0, "highest_filled_level": {"over_the_film's_valence_edge_eV": 0.28, "share_on_the_guest": 0.42}, "lowest_empty_level": {"over_the_film's_valence_edge_eV": 1.94, "share_on_the_guest": 0.45}, "film's_strain_energy_eV": 2.85, "atoms_within_3.6_Å_of_the_guest_xyz": "O -0.04 1.28 -1.42; O 1.61 1.17 0.41; O -1.79 -0.88 -0.67; Ti -2.43 0.54 0.36; O -0.01 -2.51 0.08; O -1.41 -0.96 1.86; O 0.86 -0.39 2.36; O 2.17 -0.95 -1.22; Ti 1.84 1.06 -1.65; Ti 0.40 -2.25 1.83; Ti -0.55 0.56 3.08; O -2.51 1.92 -0.82; O -2.10 1.38 2.10; O 2.27 -2.00 1.54; Ti -1.67 -2.89 -0.89; O 0.01 2.37 2.55; Ti 2.81 -0.04 2.10; Ti -1.35 2.04 -2.52"}, "hops": [{"top_eV": 1.13, "neighbours_at_the_top_Å": "O 2.02, O 2.03, O 2.17, O 2.29, O 2.37", "next_site_eV": 0.35, "neighbours_there_Å": "O 1.98, O 2.05, O 2.07, O 2.08", "guest_moves_Å": 2.0, "film's_largest_move_Å": 0.5, "lesser_sites_passed": 2}, {"top_eV": 1.17, "neighbours_at_the_top_Å": "O 2.01, O 2.03, O 2.14, O 2.33, O 2.38", "next_site_eV": 0.11, "neighbours_there_Å": "O 1.98, O 2.02, O 2.12, O 2.12, O 2.63", "guest_moves_Å": 2.0, "film's_largest_move_Å": 1.1, "lesser_sites_passed": 3}, {"top_eV": 2.32, "top_is": "a site with next to no barrier beside it", "neighbours_at_the_top_Å": "O 2.00, O 2.01, O 2.05, O 2.30, O 2.51", "next_site_eV": 1.02, "neighbours_there_Å": "O 2.00, O 2.02, O 2.08, O 2.10, O 2.58", "guest_moves_Å": 4.3, "film's_largest_move_Å": 0.6, "lesser_sites_passed": 4}, {"top_eV": 1.85, "neighbours_at_the_top_Å": "O 1.97, O 2.00, O 2.11, O 2.20, O 2.62", "next_site_eV": 0.5, "neighbours_there_Å": "O 1.94, O 2.00, O 2.01, O 2.02", "guest_moves_Å": 1.8, "film's_largest_move_Å": 0.6, "lesser_sites_passed": 2}, {"top_eV": 2.45, "neighbours_at_the_top_Å": "O 1.91, O 2.03, O 2.10, Ti 2.51, O 2.51, O 2.52, O 2.54", "next_site_eV": 1.11, "neighbours_there_Å": "O 1.93, O 1.97, O 2.09, O 2.11", "guest_moves_Å": 2.9, "film's_largest_move_Å": 0.6, "lesser_sites_passed": 1}, {"top_eV": 1.87, "neighbours_at_the_top_Å": "O 1.96, O 1.97, O 2.48, O 2.49, O 2.52, Ti 3.03", "next_site_eV": 1.0, "neighbours_there_Å": "O 1.98, O 2.03, O 2.05, O 2.12", "guest_moves_Å": 3.9, "film's_largest_move_Å": 0.6, "lesser_sites_passed": 5}], "film's_bonds_changed_at_the_end": {"broken": {"Ti–O": 1}, "made": {"Ti–O": 2}}, "lasting_change_in_the_film_eV": -0.07}}, "cell 3": {"search": "10 paths that a learned potential proposed, 496 pulls and 24 bands met 240 sites and 73 converged saddles, in 17,133 force calls, of which the last 4,038 gained little or nothing.", "barrier_eV": {"r²SCAN": 2.07, "r²SCAN+rVV10": 2.05, "PBEsol": 1.93, "HSE06": 2.24, "DD-PBE0": 2.17}, "r²SCAN": {"lowest_site": {"film's_bonds_changed": "none", "neighbours_Å": "O 1.96, O 1.98, O 2.00, O 2.03", "guest's_Bader_charge_e": 0.9, "cell's_moment_μB": 0, "highest_filled_level": {"over_the_film's_valence_edge_eV": 0.19, "share_on_the_guest": 0.43}, "film's_strain_energy_eV": 1.99, "atoms_within_3.6_Å_of_the_guest_xyz": "O -1.43 -1.26 0.48; O -0.10 -0.21 -1.96; O 1.60 1.06 -0.57; O -0.08 0.71 1.90; Ti 0.30 1.80 -1.81; Ti -1.15 -0.78 2.37; O -1.41 2.11 -1.40; Ti 2.89 -0.31 -0.13; O 2.43 -0.18 1.69; O 2.06 -1.60 -1.62; O 0.55 -1.79 2.63; Ti 0.20 -1.88 -2.65; O -3.25 0.44 -0.38; Ti 1.44 1.76 2.44; Ti -2.86 -1.53 -0.81; O -1.51 -2.39 -2.06; O -2.82 0.12 2.16"}, "highest_top": {"distance_from_the_lowest_site_Å": 4.3, "film's_bonds_changed_since_then": {"broken": {"Ti–O": 1}, "made": {"Ti–O": 3}}, "neighbours_Å": "O 1.95, O 1.97, O 2.05, O 2.31, O 2.33, O 2.51, Ti 2.57", "guest's_Bader_charge_e": 0.9, "cell's_moment_μB": 0, "highest_filled_level": {"over_the_film's_valence_edge_eV": 0.69, "share_on_the_guest": 0.53}, "lowest_empty_level": {"over_the_film's_valence_edge_eV": 2.19, "share_on_the_guest": 0.42}, "film's_strain_energy_eV": 2.4, "atoms_within_3.6_Å_of_the_guest_xyz": "O -0.69 0.57 1.74; O 0.60 -1.13 -1.50; O 0.15 1.59 -1.28; O 1.19 -1.30 1.50; O -1.53 -1.71 0.38; O 2.35 0.88 0.07; Ti 2.25 -1.22 -0.29; Ti -1.08 -1.95 -1.52; Ti -2.56 0.11 1.29; Ti -0.31 -1.03 2.70; Ti -0.87 2.77 -0.36; O -2.44 1.68 0.03; O -2.28 -0.69 -2.01; Ti 2.03 2.53 -1.18; O -0.55 3.14 1.59"}, "hops": [{"top_eV": 1.2, "neighbours_at_the_top_Å": "O 1.98, O 1.99, O 2.06, O 2.11, Ti 2.56", "next_site_eV": 0.45, "neighbours_there_Å": "O 1.93, O 1.99, O 2.03, O 2.06, O 2.60, Ti 3.22", "guest_moves_Å": 2.3, "film's_largest_move_Å": 0.6, "lesser_sites_passed": 1}, {"top_eV": 1.29, "top_is": "the highest point of a pull or a band, as no saddle converged", "neighbours_at_the_top_Å": "O 1.91, O 2.06, O 2.14, O 2.50", "next_site_eV": 0.4, "neighbours_there_Å": "O 1.95, O 2.00, O 2.02, O 2.06", "guest_moves_Å": 1.6, "film's_largest_move_Å": 0.8, "lesser_sites_passed": 1}, {"top_eV": 2.0, "neighbours_at_the_top_Å": "O 1.90, O 1.96, O 2.09, O 2.65", "next_site_eV": 0.62, "neighbours_there_Å": "O 1.95, O 1.98, O 2.00, O 2.04, O 2.59", "guest_moves_Å": 4.3, "film's_largest_move_Å": 1.3, "lesser_sites_passed": 6}, {"top_eV": 2.07, "top_is": "the highest point of a pull or a band, as no saddle converged", "neighbours_at_the_top_Å": "O 1.95, O 1.97, O 2.05, O 2.31, O 2.33, O 2.51, Ti 2.57", "next_site_eV": 0.48, "neighbours_there_Å": "O 1.97, O 2.02, O 2.02, O 2.03", "guest_moves_Å": 4.8, "film's_largest_move_Å": 1.4, "lesser_sites_passed": 7}, {"top_eV": 1.29, "neighbours_at_the_top_Å": "O 1.97, O 2.00, O 2.02, O 2.12, O 2.54", "next_site_eV": 0.12, "neighbours_there_Å": "O 1.98, O 1.98, O 2.03, O 2.05, O 2.61", "guest_moves_Å": 1.6, "film's_largest_move_Å": 0.6, "lesser_sites_passed": 2}, {"top_eV": 1.87, "neighbours_at_the_top_Å": "O 2.01, O 2.04, O 2.09, O 2.26, O 2.30, Ti 2.59, O 2.64", "next_site_eV": 1.76, "neighbours_there_Å": "O 2.01, O 2.03, O 2.03, O 2.07, O 2.56, O 2.57", "guest_moves_Å": 2.4, "film's_largest_move_Å": 0.5, "lesser_sites_passed": 3}], "film's_bonds_changed_at_the_end": {"broken": {"Ti–O": 1}}, "lasting_change_in_the_film_eV": 0.0}}}, "doubts": ["Some of these results are doubtful; see the notes after them."], "notes_on_the_results": {"doubts": ["The highest top in cell 3 is the highest point of a pull or a band, as no saddle converged, so it's rough, and more often too high than too low.", "In cell 3 the guest leaves the film damaged, so a lower way probably exists, which may be a collective one."]}, "run_times": ["further relaxations at one charge, in r²SCAN at the searches' cutoff, in our DFT code, 3 runs (109 atoms): 79 to 93 s each on one H100.", "a stretch of the search for hops, in r²SCAN at the searches' cutoff, in our DFT code, 7 runs (109 atoms): 413 to 1,718 s each on one H100.", "searches for saddles and their ends with a learned potential, and not DFT, 6 runs (109 atoms): 530 to 645 s each on one shared H100.", "saddles from proposed paths, in r²SCAN at the searches' cutoff, in our DFT code, 3 runs (109 atoms): 96 to 228 s each on one H100.", "bands that could complete a lower chain, in r²SCAN at the searches' cutoff, in our DFT code, 4 runs (109 atoms): 40 to 74 s each on one H100.", "single points in r²SCAN, with the search for lower states, in our DFT code, 11 runs (108 to 109 atoms): 86 to 3,156 s each on 8 vCPUs (AMD EPYC 9755).", "single points in r²SCAN, then r²SCAN+rVV10, then PBEsol, with the search for lower states, in our DFT code, 8 runs (109 atoms): 226 to 542 s each on 8 vCPUs (AMD EPYC 9755).", "single points in HSE06, then DD-PBE0, with the search for lower states, in our DFT code, 8 runs (109 atoms): 38 to 44 s each on one H100.", "relaxations of the film with the guest taken out, in r²SCAN at the searches' cutoff, in our DFT code, 3 runs (108 atoms): 189 to 304 s each on 4 vCPUs (AMD EPYC 9755)."]}